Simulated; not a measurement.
{"formula": "BaLu2CoO5", "space_group": "Pnma", "property": "effective masses", "method": {"name": "r²SCAN+U without spin–orbit coupling or phonons, as the bare bands' conductivity masses, averaged over each edge's carriers at 300 K", "program": "The DFT code and BoltzTraP2 26.3.1"}, "notes": ["A carrier's mass is the harmonic mean over directions.", "The distance to the next band is the least at one k-point, among the states within 0.1 eV of the edge.", "The masses are averaged over magnetic domains.", "r²SCAN puts lutetium's filled 4f level too high, so it may form the valence top here or mix into it, where a real crystal's doesn't.", "The moments are held in their order, which a real crystal may have lost at 300 K. Another order, even of nearly the same energy, can halve or double a heavy mass.", "Values are capped at 50 mₑ. A heavier mass is only rough, and the interpolation's noise can make it far too light.", "These masses can depend strongly on the U, and with the same U two codes differed by a quarter in one of our tests. Real carriers in such a crystal may hop as small polarons, which are left out.", "The remaining notes are on the crystal's structure and ground state.", "In our tests on oxides, the gap in r²SCAN with a U missed measured ones by 0.5 eV on average, and was about as often too wide as too narrow.", "r²SCAN+U can choose the wrong magnetic order, or give one to a crystal that really has none."], "caution": "Some of these results are doubtful; see the notes after them.", "structure": {"cell": {"a": 12.117, "b": 5.647, "c": 6.972}, "sites": [["Ba", "4c", 0.0999, 0.25, 0.0801], ["Lu", "4c", 0.2081, 0.25, 0.6217], ["Lu", "4c", 0.4257, 0.25, 0.9021], ["Co", "4c", 0.347, 0.25, 0.3073], ["O", "4c", 0.3968, 0.25, 0.5801], ["O", "8d", 0.0654, 0.5013, 0.6652], ["O", "8d", 0.2248, 0.5005, 0.3643]], "relaxed_in": "r²SCAN+U (U = 2.3 eV on Co)", "starting_structure": "a calculated one from the Materials Project"}, "values": {"electron_mass_mₑ": 7.4, "electron_masses_by_direction_mₑ": {"along c": 6.7, "along a": 7.1, "along b": 8.7}, "electron_density_of_states_mass_mₑ": 6.1, "effective_density_of_conduction_states_at_300_K_per_cm3": 3.7e+20, "distance_to_the_next_conduction_band_of_its_spin_eV": 0.0, "hole_mass_mₑ": 34, "hole_masses_by_direction_mₑ": {"along a": 19, "along b": 48, "along c": "over 50"}, "hole_density_of_states_mass_mₑ": 16, "effective_density_of_valence_states_at_300_K_per_cm3": 1.7e+21, "distance_to_the_next_valence_band_of_its_spin_eV": 0.0}, "ground_state": {"method": "r²SCAN+U", "program": "dft", "energy_above_hull_meV_per_atom": 1, "magnetic_order": "antiferromagnetic"}, "notes_on_the_results": {"notes": ["Holes: 18.6 mₑ along a, 48.0 along b and 69 along c, with a harmonic mean of 33.6. Their density-of-states mass, with all bands and valleys, is 16.4 mₑ. At the edge's own wavevector, the next band of its spin lies 0.07 eV lower. Among the states within 0.1 eV of the edge, that vertical distance falls to zero.", "The magnetic cell is twice as large as the crystal's primitive cell. That folds the bands, so the next band can be the same one, brought from another wavevector.", "The remaining notes are on the crystal's structure and ground state.", "Learned potentials relaxed some other structures of this formula and put them higher, and DFT didn't calculate them, so one may still be lower."], "on_the_method": {"known_error": "We have no test on magnets or on bands as narrow as its electrons' and holes', whose masses depend strongly on the functional and the U, and whose real carriers often hop as small polarons."}}, "run_times": {"this_property": ["r²SCAN+U single point with band energies, 14 runs (72 atoms, 48 k-points, spin-polarised): from 1.8 min (bands at 2 k-points) to 8.9 min (bands at 80 k-points) on 16 vCPUs, summing to 78 min.", "BoltzTraP2, band interpolation and Boltzmann transport (72 atoms, 40 bands, 262 irreducible k-points): 6 s on 4 vCPUs (AMD EPYC).", "Together these used 21 vCPU-hours."]}}